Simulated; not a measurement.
{"series": "Substitutional Ni at the Frank partial of interstitial type in diamond-cubic elements", "what_changes": "the host", "about": "These values are gathered from the members' own records, and the series may have further members that aren't given here. A pair of members is compared in the methods that have both. The methods disagree on it if two put it in opposite orders, each by more than any stated margin, and it's otherwise too close to tell if one is within that margin. Signs are counted likewise. A percentage is null where the mean size is within the margin. Agreement between methods doesn't show that they're right.", "quantities": [{"quantity": "the binding energy at the best place found, with the Fermi level at mid-gap unless a note says otherwise, in eV (positive for attraction)", "methods_and_checks": ["Plane-wave PAW DFT, on periodic arrays of dislocations 1 to 4 nm apart. r²SCAN relaxed the structures, and the other methods are single points. This kind of calculation missed its small check against measurements. In Si, r²SCAN binds neutral O 44% and neutral B 90% more strongly than measured, and neutral Au 53% more weakly, though measurements average over sites. A weaker check of sites, mostly against images of nitride alloys, passed with 9 of 10: in eight cases in GaN, AlN and diamond (four from one experiment) r²SCAN puts the solute on the observed side of the core, as its size alone would, and in GaN it picks the dislocation that gathers more Al, but not the one that gathers more Mg. Binding energies in other hosts, and the charge levels, are unchecked."], "members": [{"member": "diamond", "note": "Its charge is 0 at the core and −1 in the perfect crystal.", "r²SCAN": 6.06, "HSE06": 6.17, "dielectric-dependent r²SCAN hybrid": 6.03}, {"member": "Si", "note": "Its charge is 0 at the core and −1 in the perfect crystal.", "r²SCAN": 1.72, "HSE06": 1.92, "dielectric-dependent r²SCAN hybrid": 1.75}], "agreement": {"margin": 0.03, "all methods": {"on_each_member's_sign": {"agree": 2, "disagree": 0}, "on_each_pair's_order": {"agree": 1, "disagree": 0}}, "HSE06 against r²SCAN": {"on_each_member's_sign": {"agree": 2, "disagree": 0}, "on_each_pair's_order": {"agree": 1, "disagree": 0}, "mean_difference": 0.155, "mean_absolute_difference_as_percent_of_the_mean_size": 4.0, "mean_absolute_difference_in_changes_between_members_as_percent_of_their_mean_size": 2.1}, "dielectric-dependent r²SCAN hybrid against r²SCAN": {"on_each_member's_sign": {"agree": 2, "disagree": 0}, "on_each_pair's_order": {"agree": 1, "disagree": 0}, "mean_difference": 0.0, "mean_absolute_difference_as_percent_of_the_mean_size": 0.8, "mean_absolute_difference_in_changes_between_members_as_percent_of_their_mean_size": 1.4}}}]}